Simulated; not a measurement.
{"formula": "C16H18O2", "space_group": "C2/c", "property": "spin–orbit splittings at the band edges", "method": {"name": "r²SCAN with spin–orbit coupling", "program": "dft", "known_error": "In our tests on 11 semiconductors with no atom heavier than tellurium, r²SCAN's split-off energies were typically 5% under the measured ones (in Carrier and Wei, arXiv:cond-mat/0403409), while its gaps are usually too narrow, and its spin splittings have had only one test against measurement (Sakano et al., arXiv:1205.3005)."}, "notes": ["The bands, and so the gap, were made self-consistent with spin–orbit coupling, with no atom moved.", "The crystal has an inversion, which with time reversal keeps every level twofold, so no band's spins are split.", "Coordinates of k are in the reciprocal axes of the conventional cell.", "The remaining notes are on the crystal's structure and ground state.", "In a crystal of molecules, the gap in r²SCAN+rVV10 was typically 35 to 45% narrower than by G₀W₀ in our tests."], "structure": {"cell": {"a": 26.16, "b": 5.361, "c": 9.159, "beta": 97.23}, "sites": [["C", "8f", 0.0258, -0.0082, 0.2222], ["C", "8f", 0.0725, 0.228, 0.0635], ["C", "8f", 0.0745, 0.4372, 0.9734], ["C", "8f", 0.1137, 0.0615, 0.0811], ["C", "8f", 0.1172, 0.4767, 0.9011], ["C", "8f", 0.1561, 0.1048, 1.0062], ["C", "8f", 0.1588, 0.3111, 0.9153], ["C", "8f", 0.2041, 0.3581, 0.8332], ["H", "8f", 0.0298, 0.1827, 0.6623], ["H", "8f", 0.042, 0.4361, 0.4583], ["H", "8f", 0.0569, 0.0024, 0.3137], ["H", "8f", 0.1131, 0.1025, 0.6497], ["H", "8f", 0.1182, 0.361, 0.3308], ["H", "8f", 0.1876, -0.0285, 0.0187], ["H", "8f", 0.1918, 0.377, 0.7149], ["H", "8f", 0.2234, 0.4671, 0.3685], ["H", "8f", 0.2325, 0.2085, 0.8501], ["O", "8f", 0.0285, 0.2007, 0.127]], "relaxed_in": "r²SCAN+rVV10", "starting_structure": "a measured one from the Crystallography Open Database"}, "values": {"r²SCAN_gap_without_the_coupling_eV": 3.74, "r²SCAN_gap_with_the_coupling_eV": 3.74, "valence_top_at": "near k = (0.96, 0.13, −0.04)", "conduction_bottom_at": "zone-boundary point k = (1, 0, 0)", "valence_spin_splitting_meV": 0, "valence_spin_splitting_coefficient_α_eV_Å": 0, "conduction_spin_splitting_meV": 0, "conduction_spin_splitting_coefficient_α_eV_Å": 0}, "ground_state": {"method": "r²SCAN+rVV10", "program": "dft", "energy_above_hull_meV_per_atom": 160, "magnetic_order": "none"}, "notes_on_the_results": {"notes": ["Without the coupling, neither edge is a threefold level that lies clear of the other bands, so no split-off energy is given.", "The remaining notes are on the crystal's structure and ground state.", "Its volume ends 9% smaller than in the measured structure from which it began. The calculation leaves out thermal and zero-point expansion."]}, "run_times": {"this_property": ["r²SCAN single point, 2 runs (72 atoms): 12 s (25 k-points) and 37 s (80 k-points) on 16 vCPUs (Intel Xeon).", "r²SCAN single point with band energies, 2 runs (72 atoms, 25 k-points): 21 s (bands at 24 k-points) and 36 s (bands at 44 k-points) on 16 vCPUs (Intel Xeon).", "r²SCAN+SOC single point with band energies (72 atoms, 25 k-points, with a search for the band edges over many further k-points): 46 s on 16 vCPUs (Intel Xeon).", "Together these used 41 vCPU-minutes."]}}